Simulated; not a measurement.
{"formula": "Cs3AsO4", "space_group": "Pnma", "property": "Bader charges", "method": {"name": "r²SCAN, with Bader's analysis of the density", "program": "our DFT code", "known_error": "In our tests on over 100 crystals, our DFT code's and VASP's mean charges of an element differed by 0.01 e in the median, and by about 0.3 e at most, in perchlorates, where our DFT code's match a calculation with all the electrons."}, "notes": ["A Bader charge is not an oxidation state: in a salt it's usually smaller, and in an alloy it also counts how the atoms share the space.", "Our own script averages the atoms' charges, and gives any maximum of the density on a bond between two like atoms of a non-metal or metalloid to those atoms.", "The remaining notes are on the crystal's structure and ground state.", "The gap in r²SCAN is typically 20 to 30% too narrow, by our tests."], "values": {"mean_charges_e": {"Cs": 0.86, "As": 2.72, "O": -1.33}, "mean_basin_volumes_Å3": {"Cs": 35.1, "As": 8.0, "O": 18.1}}, "structure": {"cell": {"a": 12.536, "b": 9.062, "c": 6.63}, "sites": [["Cs", "4c", 0.0755, 0.25, 0.1423], ["Cs", "8d", 0.1451, 0.0071, 0.6882], ["As", "4c", 0.3871, 0.25, 0.7738], ["O", "4c", 0.2713, 0.25, 0.909], ["O", "4c", 0.4909, 0.25, 0.9404], ["O", "8d", 0.1069, 0.5953, 0.1291]], "relaxed_in": "r²SCAN", "starting_structure": "a measured one from the Crystallography Open Database"}, "ground_state": {"method": "r²SCAN", "program": "our DFT code", "energy_above_hull_meV_per_atom": 0, "magnetic_order": "none"}, "run_times": {"this_property": ["Our DFT code, r²SCAN single point with Bader charges (32 atoms, 48 k-points): 23 s on 16 vCPUs (AMD EPYC)."]}}